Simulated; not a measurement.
{"formula": "Ba5Mg2Sb5F", "space_group": "Cmcm", "property": "relaxed structure and formation energy", "method": {"name": "r²SCAN+rVV10", "program": "dft"}, "notes": ["A learned potential took the relaxation's first steps, and DFT finished it. No distortion of lower symmetry was looked for, except any that an order of spins or orbitals brings, so the crystal may be unstable against one.", "The values with spin–orbit coupling rest on a further run, with no atom moved. All the others leave it out. The states at the Fermi level that it has with the coupling are averaged over about 0.1 eV.", "The hull is built from a list of measured and predicted phases of these elements, in the same method. Most of those were relaxed by a learned potential and then loosely by DFT, which in a few left the potential's cell as it was.", "A label such as Ba1 counts that element's sites, in the structure's order.", "The formation energy is relative to bcc Ba, hcp Mg, rhombohedral Sb and F₂ molecules.", "Our list of phases has no other structure of this formula, so none was compared."], "caution": "Some of these results are doubtful; see the notes after them.", "structure": {"cell": {"a": 4.954, "b": 23.25, "c": 15.421}, "sites": [["Ba", "4a", 0, 0, 0], ["Ba", "4c", 0, 0.0948, 0.25], ["Ba", "4c", 0, 0.8997, 0.25], ["Ba", "8f", 0, 0.2764, 0.6199], ["Mg", "8f", 0, 0.3657, 0.0894], ["Sb", "4c", 0, 0.293, 0.25], ["Sb", "8f", 0, 0.1493, 0.0052], ["Sb", "8f", 0, 0.4893, 0.1584], ["F", "4c", 0, 0.649, 0.25]], "relaxed_in": "r²SCAN+rVV10", "before_relaxation": {"source": "a guess, made by putting other elements into another crystal's structure, and relaxing or resizing it with learned potentials", "space_group": "Cmcm", "cell": {"a": 4.959, "b": 23.437, "c": 15.495}, "sites": [["Ba", "4a", 0, 0, 0], ["Ba", "4c", 0, 0.0951, 0.25], ["Ba", "4c", 0, 0.9005, 0.25], ["Ba", "8f", 0, 0.2753, 0.6205], ["Mg", "8f", 0, 0.3668, 0.089], ["Sb", "4c", 0, 0.2943, 0.25], ["Sb", "8f", 0, 0.1489, 0.0061], ["Sb", "8f", 0, 0.4888, 0.1579], ["F", "4c", 0, 0.6504, 0.25]]}}, "values": {"formation_energy_eV_per_atom": -1.515, "energy_above_hull_meV_per_atom": 0, "cohesive_energy_eV_per_atom": 3.79, "band_gap_eV": 0.09, "gap_is_direct": true, "least_direct_gap_eV": 0.09, "density_g_per_cm3": 5.1, "volume_Å3_per_atom": 34.15, "magnetic_order": "none", "formation_energy_with_spin_orbit_eV_per_atom": -1.517, "band_gap_with_spin_orbit_eV": 0.0, "states_at_fermi_level_with_spin_orbit_per_eV_per_atom": 0.02, "dimensions_of_bonding": 3, "is_polar": false, "nearest_neighbours_Å": {"Ba–F": 2.65, "Sb–Sb": 2.82, "Mg–Sb": 2.9, "Ba–Sb": 3.47}, "neighbours": {"Ba1": "6 Sb (2 at 3.47 and 4 at 3.49 Å) [octahedron, angles 87 to 93°]", "Ba2": "2 F at 2.78 Å (126° apart) and 6 Sb (4 at 3.76 and 2 at 3.98 Å) [1 more Sb at 4.61 Å]", "Ba3": "8 Sb (2 at 3.50, 4 at 3.53 and 2 at 4.10 Å) and 4 Mg at 3.59 Å", "Ba4": "1 F at 2.65 Å and 5 Sb (2 at 3.50, 1 at 3.53 and 2 at 3.57 Å)", "Mg": "4 Sb (2 at 2.90, 1 at 3.00 and 1 at 3.06 Å) and 2 Ba at 3.59 Å", "Sb1": "2 Mg at 3.00 Å (111° apart) and 6 Ba (2 at 3.50 and 4 at 3.57 Å)", "Sb2": "2 Mg at 2.90 Å (118° apart) and 6 Ba (4 at 3.47 to 3.53 and 2 at 3.98 to 4.10 Å)", "Sb3": "1 Sb at 2.82 Å, 1 Mg at 3.06 Å and 6 Ba (2 at 3.49, 2 at 3.53 and 2 at 3.76 Å)", "F": "4 Ba (2 at 2.65 and 2 at 2.78 Å) [FBa₄ tetrahedron, angles 98 to 126°]"}, "lowest_mixture_of_other_formulas": [{"formula": "Ba5Sb4", "space_group": "Cmce", "share_of_atoms": 0.346, "formation_energy_eV_per_atom": -1.316, "structure_is_from": "the Materials Project"}, {"formula": "Ba3Mg2Sb4", "space_group": "C2/m", "share_of_atoms": 0.346, "formation_energy_eV_per_atom": -1.076, "structure_is_from": "OQMD"}, {"formula": "BaMgSbF", "space_group": "P4/nmm", "share_of_atoms": 0.308, "formation_energy_eV_per_atom": -2.223, "structure_is_from": "our own calculations"}], "energy_above_that_mixture_meV_per_atom": -3}, "notes_on_the_results": {"notes": ["With a gap as narrow as this crystal's, r²SCAN+rVV10 can put the wrong valley lowest, as it does in Ge.", "The relaxed crystal is itself among the listed phases, one built by analogy with a form of Ba₅Cd₂Sb₅F.", "No moments survive from a start with parallel spins.", "The band gap is direct, at Γ. The conduction bands are as low at the zone-boundary point k = (0, 1, 0), to within 0.01 eV. Here k is in the reciprocal axes of the conventional cell.", "With spin–orbit coupling any gap is at most 0.04 eV.", "In r²SCAN+rVV10, a gap as narrow as this crystal's is often half the real one, or less."], "on_the_method": {"known_error": "On compounds with a large volume per atom in our tests, it missed measured formation enthalpies by 0.06 eV per atom and volumes by 1.7% on average. Its competing phases and elements may have used any of our builds. Put on one zero, their energies agreed within 0.13 meV per atom in nine of ten, but about one magnetic run in fifty ended in another state."}}, "run_times": {"relaxation_and_ground_state": ["The learned potential PET-MAD, first guess at the structure, which DFT may not use (26 atoms): 14 s on 4 vCPUs (Intel Xeon).", "r²SCAN+rVV10 single point, 5 runs (26 atoms): from 14 s (40 k-points) to 28 s (81 k-points, spin-polarised, light settings) on 16 vCPUs (AMD EPYC), summing to 1.7 min.", "r²SCAN+rVV10 relaxation (26 atoms, 81 k-points, 5 steps): 33 s on 16 vCPUs (AMD EPYC).", "r²SCAN+rVV10 single point with band energies, 2 runs (26 atoms, 81 k-points): 22 s (bands at 9 k-points) and 47 s (bands at 69 k-points) on 16 vCPUs (AMD EPYC).", "r²SCAN+rVV10+SOC single point with band energies (26 atoms, 40 k-points, bands at 11 k-points): 54 s on 16 vCPUs (AMD EPYC).", "r²SCAN+rVV10+SOC single point with density of states (26 atoms, 24 k-points, 192-point k-mesh for the density of states): 22 min on 16 vCPUs (AMD EPYC).", "Together these used 7.1 vCPU-hours."]}}